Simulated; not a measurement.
{"formula": "ZrO2", "space_group": "P2_1/c", "property": "the elastic constants, and the bulk, shear and Young's moduli", "method": {"name": "small strains, starting from the crystal as relaxed in revPBE", "program": "our DFT code", "run_in": "revPBE", "as_run": ["Our DFT code strained the relaxed crystal, in revPBE."], "in_general": "The cell is strained slightly along each independent direction, its atoms are relaxed, and the elastic constants are read from the stresses, in the ground state's own method and magnetic order. The moduli are Hill's means for a dense polycrystal at 0 K. They say how a perfect crystal gives at first, and nothing of when it yields or breaks. Our DFT code, VASP or ABINIT gives the forces and stresses, and our own scripts fit the constants to them. Outside our DFT code they also relax the atoms, and they correct VASP's stress for its cutoff."}, "notes": ["Our DFT code strained the relaxed crystal, in revPBE."], "structure": {"cell": {"a": 5.219, "b": 5.261, "c": 5.417, "beta": 99.72}, "sites": [["Zr", "4e", 0.225, 0.0447, 0.2893], ["O", "4e", 0.0473, 0.7435, 0.5274], ["O", "4e", 0.4371, 0.1776, 0.6464]], "relaxed_in": "revPBE", "starting_structure": "a measured one from the Crystallography Open Database"}, "values": {"bulk_modulus_in_GPa": 177, "shear_modulus_in_GPa": 82, "Young's_modulus_in_GPa": 212}, "notes_on_the_results": {"notes": ["Elastic constants in GPa (atoms relaxed under strains of about 1%, x along a and y in the plane of a and b): C₁₁ = 303, C₁₂ = 139, C₁₃ = 94.9, C₂₂ = 324, C₂₃ = 131, C₃₃ = 259, C₄₄ = 64.3, C₅₅ = 77.9, C₆₆ = 107, C₁₅ = 38.5, C₂₅ = 0.3, C₃₅ = −6.5, C₄₆ = −6.6.", "A polycrystal, by Hill's mean: bulk modulus 177 GPa, shear modulus 81.7 GPa, Young's modulus 212 GPa, Poisson's ratio 0.30."]}, "run_times": {"this_calculation": ["Our DFT code, revPBE relaxation in a fixed cell for the elastic constants, 5 runs (12 atoms, 126 k-points): from 13 s (3 steps) to 48 s (7 steps) on 4 vCPUs (Intel Xeon), summing to 3.0 min.", "Our DFT code, revPBE relaxation in a fixed cell for the elastic constants, 4 runs (12 atoms, 126 k-points): from 8 s (6 steps) to 12 s (5 steps) on 16 vCPUs (AMD EPYC), summing to 36 s.", "Together these used 21 vCPU-minutes."]}}